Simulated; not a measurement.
{"formula": "ZnGa2O4", "space_group": "Fd-3m", "property": "an insulator's optical gap, which is its quasiparticle gap less the exciton's binding", "method": {"name": "G₀W₀ with the Bethe–Salpeter equation, starting from the crystal as relaxed in r²SCAN", "program": "dft", "as_run": ["Optical gap by G₀W₀ and the Bethe–Salpeter equation, in the DFT code, from r²SCAN's states on its structure from r²SCAN. Spin–orbit coupling, phonons and the ions' screening are left out. G₀W₀'s gap includes the effect of the self-energy's off-diagonal terms."], "by_quantity": ["optical gap: G₀W₀ and the Bethe–Salpeter equation, for the lowest exciton, which may be dark or indirect; estimated for the indirect exciton, with the direct one at 5.12 eV"], "in_general": "The lowest singlet exciton's binding energy is taken off G₀W₀'s gap from r²SCAN. Spin–orbit coupling, phonons and the ions' screening are left out. The result missed 45 measured optical gaps above 3 eV by 0.4 eV on average, against HSE06's 0.8. It averaged 0.3 eV too low above 5 eV. Those tests extrapolated the basis, where this calculation takes the DFT code's correction for it, and their errors needn't hold where compact d or f levels form a band edge. None of these tests had the self-energy's off-diagonal terms. The DFT code calculates the quasiparticle levels and solves the equation. Our own scripts extrapolate both in k-points, apply the DFT code's correction for the incomplete basis and the effect of its off-diagonal terms, subtract the binding from the gap, and use the Wannier–Mott formula for an exciton that is too wide.", "caveats": ["No parameter was fitted to measurement, but r²SCAN is G₀W₀'s usual start here because it came nearest to measured gaps in tests, which may have included this crystal."]}, "caution": "Some of these results are doubtful; see the notes after them.", "values": {"optical_gap_by_G₀W₀_and_the_Bethe–Salpeter_equation_in_eV": "4.93 (estimated for the indirect exciton, with the direct one at 5.12 eV)", "energy_of_the_lowest_direct_exciton_by_G₀W₀_and_the_Bethe–Salpeter_equation_in_eV": 5.12, "excess_of_the_least_direct_gap_over_the_band_gap_by_G₀W₀_before_the_exciton_in_eV": 0.19, "binding_energy_of_the_exciton_that_the_optical_gap_counts_in_eV": 0.23, "band_gap_by_G₀W₀_before_the_exciton_in_eV": 5.16, "is_found_to_have_a_dark_or_weak_lowest_exciton_with_no_bright_line_within_0.4_eV_(counted_as_no_if_its_brightness_isn't_calculated)": false}, "structure": {"origin_choice": 2, "cell": {"a": 8.328}, "sites": [["Zn", "8a", 0.125, 0.125, 0.125], ["Ga", "16d", 0.5, 0.5, 0.5], ["O", "32e", 0.2616, 0.2616, 0.2616]], "relaxed_in": "r²SCAN", "starting_structure": "a calculated one from the Materials Project"}, "notes_on_the_results": {"notes": ["Optical gap by G₀W₀ and the Bethe–Salpeter equation, in the DFT code, from r²SCAN's states on its structure from r²SCAN. Spin–orbit coupling, phonons and the ions' screening are left out. G₀W₀'s gap includes the effect of the self-energy's off-diagonal terms.", "Band gap by G₀W₀: 5.16 eV, indirect, from a point near k = (0.5, 0.5, 0) to Γ. The least direct gap is 5.35 eV, at Γ. Here k is in the reciprocal axes of the conventional cell. The band gap includes +0.52 eV from the DFT code's correction for its incomplete basis, and −0.08 eV from the self-energy's off-diagonal terms, which let the bands mix. The exciton's binding energy is calculated without either.", "On r²SCAN's bands, all moved by one shift, the equation binds the lowest singlet exciton by 0.25 eV below the least direct gap, with an electronic permittivity of 3.58 in the random-phase approximation, after numerical corrections to the 0.31 and 0.27 eV that meshes of 343 and 729 k-points give. On G₀W₀'s own levels, by a run on a coarse mesh, that becomes 0.23 eV.", "The lowest singlet (3 states alike) is bright.", "Optical gap: 4.93 eV, with a numerical error of about 0.25 eV. That error's share from the basis isn't measured for this crystal, but is taken as 40% of G₀W₀'s correction for it, and at least 0.25 eV. The optical gap is an estimate of the indirect exciton's energy. Only the direct exciton is calculated, which lies at 5.12 eV, and the indirect one is taken to be bound as strongly. Light makes an indirect exciton only with a phonon, so absorption begins weakly.", "Where r²SCAN mixes Zn's filled 3d levels into the valence top, the off-diagonal terms can undo part of that and raise the top, though no second code has checked by how much. Any remark on the bands' order is for the states before they mix.", "The compact d levels of Zn converge very slowly with the basis in GW, so where they form a band edge, the gap rests on the DFT code's correction for that basis, and may be off by a few tenths of an eV. But its accuracy isn't established for Zn, where the error may be larger.", "The self-energy's off-diagonal terms, which G₀W₀ usually leaves out, are included here."], "on_the_method": {"caveats": ["The optical gap is an estimate of the indirect exciton's energy.", "The compact d levels of Zn converge very slowly with the basis in GW, so where they form a band edge, the gap rests on the DFT code's correction for that basis, and may be off by a few tenths of an eV. But its accuracy isn't established for Zn, where the error may be larger.", "The self-energy's off-diagonal terms, which G₀W₀ usually leaves out, are included here."], "uncertainty_of_the_calculation": {"optical gap": "0.25 eV"}}}, "run_times": {"this_calculation": ["G₀W₀@r²SCAN quasiparticle energies with their ground state, 2 runs (14 atoms, 390 bands, 100 eV screening cutoff): 21 s (16 k-points) and 2.4 min (4×4×4 k-mesh) on 4 vCPUs (Intel Xeon).", "G₀W₀@r²SCAN quasiparticle energies without the basis correction, with their ground state (14 atoms, 4×4×4 k-mesh, 390 bands, 100 eV screening cutoff): 28 s on 4 vCPUs (Intel Xeon).", "G₀W₀@r²SCAN quasiparticle energies with the basis correction, with their ground state (14 atoms, 4×4×4 k-mesh, 276 bands, 100 eV screening cutoff): 29 s on 4 vCPUs (Intel Xeon).", "G₀W₀@r²SCAN quasiparticle energies with the basis correction and off-diagonal terms, with their ground state (14 atoms, 4×4×4 k-mesh, 276 bands, 100 eV screening cutoff): 49 s on 4 vCPUs (Intel Xeon).", "r²SCAN single point with band energies, 3 runs (14 atoms): from 2 s (4×4×4 k-mesh, bands at 4 k-points) to 11 s (7×7×7 k-mesh, bands at 53 k-points) on 4 vCPUs (Intel Xeon), summing to 17 s.", "r²SCAN DFPT permittivity and Born charges with their ground state (14 atoms, 5×5×5 k-mesh, 6×6×6 k-mesh for the field's response in a reduced basis): 3.0 min on 16 vCPUs (Intel Xeon).", "BSE@r²SCAN singlet and triplet excitons with their ground state and RPA screening, 5 runs (14 atoms): from 13 s (4×4×4 k-mesh, 11 valence and 1 conduction band, 116 empty bands in the screening, 50 eV screening cutoff) to 12 min (9×9×9 k-mesh, 11 valence and 1 conduction band, 116 empty bands in the screening, 50 eV screening cutoff) on 16 vCPUs (Intel Xeon), summing to 17 min.", "BSE@G₀W₀@r²SCAN singlet exciton with its quasiparticle energies and ground state (14 atoms, 4×4×4 k-mesh, 11 valence and 1 conduction band, 328 empty bands in the screening, 100 eV screening cutoff): 64 s on 16 vCPUs (Intel Xeon).", "Together these used 5.9 vCPU-hours."]}}